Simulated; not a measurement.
{"formula": "Cu2ZnSiS4", "space_group": "I-42m", "property": "piezoelectric response", "method": {"name": "r²SCAN, from the Berry phases and stresses of strained cells, the Born charges and the vibrations at Γ, at 0 K", "program": "dft", "known_error": "In our tests of r²SCAN on three crystals like wurtzite, d₃₃ was 2 to 20% from the measured one, and a soft crystal's coefficients, or those whose electrons' and atoms' parts largely cancel, can be much further off."}, "notes": ["The coefficients are the independent ones of one domain, in Voigt's notation, with x along a and y in the plane of a and b. e is for a held strain, and d for a free crystal.", "The remaining notes are on the crystal's structure and ground state.", "r²SCAN puts Cu's and Ag's filled d levels too high, so such a compound's gap is typically 0.6 to 1.1 eV too narrow, and can close."], "caution": "Some of these results are doubtful; see the notes after them.", "values": {"largest_longitudinal_e_C_per_m2": 0.12, "largest_longitudinal_d_pC_per_N": 1.2, "largest_shear_d_pC_per_N": 2.3, "size_of_hydrostatic_d_pC_per_N": 0.0, "largest_longitudinal_g_mV_m_per_N": 14.3, "largest_thickness_coupling_k2_percent": 0.1, "largest_shear_thickness_coupling_k2_percent": 0.3, "largest_clamped_film_e31f_C_per_m2": 0.12, "largest_harvesting_figure_GPa": 0.2, "e_C_per_m2": {"e14": -0.12, "e36": -0.08}, "d_pC_per_N": {"d14": -2.3, "d36": -1.5}, "elastic_constants_GPa": {"C11": 122, "C12": 73.7, "C13": 71.8, "C33": 119, "C44": 52.4, "C66": 52.2}}, "structure": {"cell": {"a": 5.225, "c": 10.486}, "sites": [["Cu", "4d", 0, 0.5, 0.25], ["Zn", "2a", 0, 0, 0], ["Si", "2b", 0, 0, 0.5], ["S", "8i", 0.2333, 0.2333, 0.3772]], "relaxed_in": "r²SCAN", "starting_structure": "a calculated one from the Alexandria database"}, "ground_state": {"method": "r²SCAN", "program": "dft", "energy_above_hull_meV_per_atom": 0, "magnetic_order": "none"}, "notes_on_the_results": {"notes": ["The longitudinal e is largest in size along (x, y, z) = (0.58, 0.58, 0.58), at −0.12 C/m². Of that, +0.69 comes from the electrons with the atoms held, and −0.81 from the atoms' shifts.", "A plate's most nearly longitudinal thickness vibration has a coupling k² of up to 0.1%, with the plate's normal along (x, y, z) = (0.57, 0.57, 0.58). Along it, the static permittivity with the cell held is 9.1, and the stiffness against stretching is 158 GPa. A shear thickness vibration's k² is up to 0.3%, with the normal along the lattice's [110]. Its motion is along (x, y, z) = (0.00, 0.00, 1.00), with an e of 0.12 C/m² in size and a stiffness at zero field of 52.4 GPa. The static permittivity along that normal is 9.4.", "In a film that its substrate holds in the plane, the transverse coefficient e₃₁,f, which is the charge on its faces for a stretch in the plane, is up to 0.12 C/m² in size, with the film's normal along a. With that normal, e₃₁,f is −0.12 C/m² for a stretch along (x, y, z) = (0.00, 0.71, 0.71), against +0.12 for one across that. Of the −0.12, +0.62 comes from the electrons with the atoms held, and −0.74 from the atoms' shifts. The harvesting figure e₃₁,f²/ε is up to 0.2 GPa, with the normal along a, where the film's relative permittivity is 9.4.", "In size, the largest longitudinal d is 1.2 pC/N, along (x, y, z) = (0.58, 0.58, 0.58). The largest voltage coefficient g of a plate with electrodes on its faces, which is d over the free crystal's permittivity, both along its normal, is 14.3 mV m/N, along (x, y, z) = (0.57, 0.57, 0.59). The largest shear coefficient of any cut is 2.3 pC/N in size, with the field along a, and the shear in the plane normal to the field. The crystal isn't polar, so an equal pressure on all sides gives no polarisation.", "The electrons' and the atoms' parts largely cancel, so e and the figures that follow from it are rough."]}, "run_times": {"this_property": ["r²SCAN DFPT Γ-point phonons, permittivity and Born charges with their ground state (8 atoms, 5×5×5 k-mesh, further k-points of its own for the field's response): 24 s on 16 vCPUs (AMD EPYC).", "r²SCAN single point with Berry-phase polarisation, 5 runs (8 atoms, 7×7×7 k-mesh): 29 to 55 s each on 4 vCPUs (AMD EPYC), summing to 3.5 min.", "Together these used 21 vCPU-minutes."]}}